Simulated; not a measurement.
{"title": "A matched pair for the selective deposition of HfO₂: Hf(NMe₂)₄, with no inhibitor, on NH-covered TaN and on HfO₂", "precursor": "Hf(NMe₂)₄ [tetrakis(dimethylamido)hafnium]", "series": ["Selective deposition: Hf(NMe₂)₄ [tetrakis(dimethylamido)hafnium], with no inhibitor, on two surfaces. The first is each member in turn, and the second is amorphous HfO₂ with 6.7 OH per nm²"], "method": "Plane-wave PAW DFT, on periodic slabs. Learned potentials quenched any glass and proposed the poses and paths, and r²SCAN+rVV10 refined the lowest, so it gives the structures, bond lengths and charges. The other functionals' energies are single points on those structures, with hybrids only where the slab has a gap. A lower pose or path may exist, and only a few sorts of first reaction were searched.", "known_errors": "Such calculations failed our test of whether they predict a measured selectivity. A kinetic rule, which we fixed beforehand, turned their energies into a call of growth on one surface, on the other, or with no selectivity. It was right for 22 of 50 published cases (44%), where always saying “no selectivity” is right for 25. Of the 25 selective cases it got 6 and had 3 backwards, and it called 9 of the other 25 selective. Where all the functionals agreed it was right for 19 of 38. On 24 further cases it got 11, as does that same guess. This tests the slabs, the energies and that rule together, and says nothing of any one energy's accuracy. The simpler comparisons of rates that are given here weren't tested themselves, and neither they nor the methods' agreement should be read as a forecast of whether or where a film grows. Each surface is one small, ideal patch, which is taken to stay as it is. A rate is that of the most reactive site that was found, however scarce, so a face with few such sites can seem as reactive as one with many. Steps, grain boundaries, dirt, later reactions, the precursor's decomposition in the gas and the growth of nuclei are left out, so a ratio of first steps' rates isn't a film's selectivity. This method's transition states missed our check against measurements: r²SCAN+rVV10 put 18 of 19, mostly of small molecules on silicon and metals, lower against the gas than experiments do, and was off by 0.38 eV on average (76% of their mean size, or 3.7 decades in a rate at 250 °C), and rev-vdW-DF2 by 0.30 eV (59%). A second check judged r²SCAN+rVV10's mean errors by pass marks that we fixed beforehand. Its measurements are mostly of small molecules, and its desorptions mostly of weakly bound ones, near 200 K. The 55 free-energy barriers to desorption from metals were 22% off, mostly too high, which passes, but is no better than guessing one value for all (rev-vdW-DF2 was 30% off, mostly too low, and misses). Without Au and Ag r²SCAN+rVV10's error is 32%, which would miss. The 31 on bare oxides and graphite were 18% off, which passes (rev-vdW-DF2 was 29% off, and misses). The 20 prefactors of desorption were 1.5 decades off, mostly too high, which only just passes, but is no better than guessing one value for all. The 16 free-energy barriers to a first reaction on metals were 26% off, mostly too low, which misses (rev-vdW-DF2 was 26% off, mostly too low, and misses). The 14 free-energy barriers to a layer's decomposition on metals were 51% off, mostly too high, which misses, and is no better than guessing one value for all (rev-vdW-DF2 was 50% off, and misses). The worst was four times too high, in a perfect layer that left its fragments no free site, and 3 more layers gave no value. The 10 chances that a precursor reacts at a collision were 4.2 decades off, too high in 8, which misses, and is no better than guessing one value for all (rev-vdW-DF2 was 4.0 decades off, too high in 8, and misses). About half of those references are our estimates from the dose that saturates a face, whereas the calculation is for its best site. The 12 chances that H₂ or CH₄ reacts at a collision with a metal were 1.6 decades off, too high in 12, which passes (rev-vdW-DF2 was 1.0 decades off, too high in 10, and passes). The 43 full layers' densities were 27% off, which misses. On metals the outcome was right for 42 of 43 molecules that react on heating, and 18 of 27 that leave whole, which misses. Another 5 of its slowest cases hadn't ended. No rate was checked for a precursor of Mo, Ru or Hf, on a native oxide, or for any precursor on a layer.", "definitions": "Energies are electronic ones, in eV, with no zero-point term. A binding energy, a top and a reaction energy count from the surface and the molecule apart, and are negative where they lie lower. A reaction's top is its highest saddle, or what stands in for one, and its products may lie higher still. Its barrier is that top above the whole molecule's bound state, as it's given. No barrier was searched between that state and the gas or a path's start, so the desorption barrier is taken as the binding's size. A reaction's values are those of the site where its path was followed, and its product may lie lower at another. A table of the fastest reaction's rates takes each method's own fastest at each temperature. A star marks what is bound to the surface, and ·H a molecule or ligand that has taken up a hydrogen.", "rates": {"about": "Rates are by transition-state theory, from each named method's energies on r²SCAN+rVV10's structures, with a value for each temperature. The spread is the range of the methods' logarithms. rev-vdW-DF2 and optB88-vdW are close kin, so their agreement shows little. Gases are ideal, with their translation, rigid rotation, symmetry number and spin. Calculated vibrations are r²SCAN+rVV10's harmonic ones, of the whole molecule and of the surface's light atoms that it engages. A small imaginary one counts as real, and any under 50 cm⁻¹ is raised to that. Estimated vibrations come from a rule of ours, which turns a gas's rigid motions into soft vibrations and is fitted to calculated ones, so their prefactors are only typical ones. On 919 calculated states, most of them outside that fit, it misses the free energy's thermal part by 12% on average (about 13-fold in a rate at 280 °C), and by far more with bulky ligands, so it's shifted to match a like calculated state where there is one. Every site is taken to cover 0.2 nm², to match the calculated one, to ignore its neighbours and to trap each molecule that strikes it while it's empty. Desorption follows from that by detailed balance. “At once” marks a constant over kT/h, about 10¹³ s⁻¹, where this theory fails and no spread is given. A reaction's rate is how fast an unreacted site is converted for good, if that were its only reaction. A product can fall back until its by-product leaves, or until a further step uses it up, which is assumed to take a second. Only the time that a site spends unreacted is counted, so a rate can exceed that step's. The rate includes the wait for a molecule, so it can't exceed the collisions, and methods that all reach that limit may still differ on the barrier. Tunnelling, other conformers and a weakly bound molecule's free gliding are left out, so the spread isn't the whole error. These are single steps on an ideal face, and not rates of growth.", "celsius": [150, 250, 350], "pressures_Pa": {"precursor": 10}}, "surfaces": {"NH-covered TaN": {"is": "θ-TaN(0001), with a full layer of NH in the places of the next N", "note": "θ-TaN has the structure of WC, and isn't the usual hexagonal phase, ε. Barrier films are mostly cubic or amorphous. The full, ordered layer is an idealised ending.", "work_function_eV": {"r²SCAN+rVV10": 2.92}}, "HfO₂": {"is": "amorphous HfO₂ with 6.7 OH per nm²", "note": "This is one patch of 1.2 nm² of one glass, whose sites differ from each other and from other patches'.", "slab's_band_edges_from_the_vacuum_eV": {"r²SCAN+rVV10": {"highest_filled": -5.69, "lowest_empty": -1.4}, "HSE06-D3(BJ)": {"highest_filled": -6.39, "lowest_empty": -1.07}}}}, "precursor_on_the_clean_surfaces": {"NH-covered TaN": {"cell": "0.89 nm², 108 atoms before the gas, 3×3 k-points and 510 eV", "doubts": ["Some of these results are doubtful; see the notes after them."], "whole_molecule": {"held_by": "no bond or hydrogen bond, going by distances", "shortest_distances_Å": {"its H to the face's H": 2.03}, "bader_charge_of_the_bound_molecule_e": 0.01, "binding_energy_eV": {"r²SCAN+rVV10": -0.97, "rev-vdW-DF2": -0.79, "optB88-vdW": -1.12, "spread": "0.33 eV (34%)"}, "vibrations": "calculated", "desorption": {"log10_rate_constant_per_second": {"r²SCAN+rVV10": [9.1, 11.2, 12.5], "rev-vdW-DF2": [11.3, 12.9, "at once"], "optB88-vdW": [7.4, 9.7, 11.3], "spread": [3.9, 3.2, null]}}}, "fastest_reaction_by_r²SCAN+rVV10_at_250_C": {"equation": "N–H* + Hf(NMe₂)₄ → N–Hf(NMe₂)₃* + HNMe₂", "doubts": ["Some of these results are doubtful; see the notes after them."], "sort": "exchange of its NMe₂ with the face's N–H", "lengths_at_its_top_Å": {"N–H, parting": 1.18, "H–N, forming": 1.45, "Hf–N, forming": 2.62}, "the_same_with_the_product_settled_to_a_lower_form_which_the_rates_do_not_use_eV": {"r²SCAN+rVV10": -1.38, "rev-vdW-DF2": -0.99, "optB88-vdW": -1.19, "spread": "0.39 eV (28%)"}, "desorption_barrier_of_the_by_product_eV": "The products lie under 0.1 eV higher apart than where the path ended, which may be a strained state.", "vibrations": "calculated", "notes_on_the_results": {"doubts": ["On its path the molecule comes near its periodic image, so the values include that contact."]}}, "notes_on_the_results": {"doubts": ["The single point of the bound molecule has a force of 0.17 eV/Å, where the run that made its structure had 0.02. That run had no spin, and the single point has moments."]}}, "HfO₂": {"cell": "1.19 nm², 105 atoms before the gas, 1×1 k-points and 540 eV", "doubts": ["Some of these results are doubtful; see the notes after them."], "whole_molecule": {"held_by": "1 bond between its Hf and the face's O, 1 bond between its N and the face's Hf and 1 hydrogen bond between its N and the face's H", "shortest_distances_Å": {"its Hf to the face's O": 2.13, "its N to the face's Hf": 2.33, "its N to the face's H": 1.88}, "its_most_stretched_bond": "Hf–N, by 11%", "bader_charge_of_the_bound_molecule_e": 0.07, "binding_energy_eV": {"r²SCAN+rVV10": -2.19, "rev-vdW-DF2": -1.83, "optB88-vdW": -2.14, "HSE06-D3(BJ)": -2.18, "ωB97M-V": -2.24, "spread": "0.41 eV (19%)"}, "vibrations": "calculated", "desorption": {"log10_rate_constant_per_second": {"r²SCAN+rVV10": [-2.5, 2.2, 5.5], "rev-vdW-DF2": [1.7, 5.7, 8.3], "optB88-vdW": [-1.9, 2.7, 5.9], "HSE06-D3(BJ)": [-2.4, 2.3, 5.5], "ωB97M-V": [-3.2, 1.7, 5.0], "spread": [4.9, 4.0, 3.3]}}}, "fastest_reaction_by_r²SCAN+rVV10_at_250_C": {"equation": "O–H* + Hf(NMe₂)₄ → O–Hf(NMe₂)₃* + HNMe₂", "doubts": ["Some of these results are doubtful; see the notes after them."], "sort": "exchange of its NMe₂ with the face's O–H", "lengths_at_its_top_Å": {"O–H, parting": 1.1, "H–N, forming": 1.5, "Hf–O, forming": 2.56}, "desorption_barrier_of_the_by_product_eV": {"r²SCAN+rVV10": 1.08, "rev-vdW-DF2": 0.94, "optB88-vdW": 1.08, "HSE06-D3(BJ)": 0.92, "ωB97M-V": 1.17, "spread": "0.25 eV (23%)"}, "vibrations": "calculated and estimated", "notes_on_the_results": {"doubts": ["Another proposed path, which might be lower, came to nothing in DFT."]}}, "other_reactions": [{"equation": "Hf(NMe₂)₄ → HfC₈H₂₄N₄(H)*, with what it took from the face in brackets", "no_result": "DFT followed it, but its top, its product or its rate was unsound, so its values are left out. As calculated it wasn't clearly faster than those that are given, though it might be."}, {"equation": "Hf(NMe₂)₄ → Hf(NMe₂)₃* + NMe₂*", "no_result": "DFT followed it, but its top, its product or its rate was unsound, so its values are left out. As calculated it wasn't clearly faster than those that are given, though it might be."}], "notes_on_the_results": {"doubts": ["The face has rearranged under the bound molecule, in that 1 of its Hf–O bonds parted. The binding includes that, and no barrier to it was searched for."]}}}, "comparison": {"about": "These are calculated steps on ideal slabs, and no forecast of whether or where a film grows, even where the methods agree. A rule that we built on such steps called 22 of 50 published cases of selective deposition rightly (44%), where always saying “no selectivity” gets 25. What follows comes from the same states as the rates above. The precursor's uptake is how often an empty site gains it for at least a second. Where the bound molecule stays that long, every collision is assumed to count, less any that a calculated saddle before that state turns back. Otherwise it's the collisions times the chance of its likeliest reaction that leaves its central atom there. It has a range where a product can fall back or carry that atom off, or where the whole molecule, if it ignored its neighbours, would fill most sites but leaves within a second, as the further step that uses that state up takes a second or no time. Where r²SCAN+rVV10 has a by-product leave within that second, its calculated exit is the further step, and gives no range.", "log10_of_the_precursor's_uptake_on_NH-covered TaN_over_that_on_HfO₂": {"rev-vdW-DF2": [-12.8, -12.4, -12.0], "optB88-vdW": [-9.3, -9.6, -9.8]}, "at_250_C": "By r²SCAN+rVV10, on NH-covered TaN the precursor is taken up by reacting (N–H* + Hf(NMe₂)₄ → N–Hf(NMe₂)₃* + HNMe₂), at about 10^-4 s⁻¹. On HfO₂ the precursor is taken up by reacting (O–H* + Hf(NMe₂)₄ → O–Hf(NMe₂)₃* + HNMe₂), at about 10^4 s⁻¹. Its calculated uptake is at least tenfold faster on HfO₂ by all 3 methods."}, "run_times": {"about": "Measured hours of all the calculations that this pair draws on, most of which other records share. A card is a GPU.", "programs": ["dft", "dft", "PET-MAD-S 1.6.0", "simple-dftd3 1.7"], "r²SCAN+rVV10": {"core_hours": 1328.2}, "rev-vdW-DF2": {"core_hours": 30.94}, "optB88-vdW": {"core_hours": 42.18}, "HSE06-D3(BJ)": {"core_hours": 3.02, "card_hours": 0.06}, "ωB97M-V": {"core_hours": 8.68, "card_hours": 0.14}, "searches, and other runs": {"core_hours": 142.84, "card_hours": 0.1}}}